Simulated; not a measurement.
{"formula": "Mn5Si3O12", "space_group": "I4_1/a", "property": "the elastic constants, and the bulk, shear and Young's moduli", "method": {"name": "small strains, starting from the crystal as relaxed in r²SCAN+U (U = 1.7 eV on Mn)", "program": "our DFT code", "run_in": "r²SCAN+U", "as_run": ["Our DFT code strained the relaxed crystal, in r²SCAN+U."], "in_general": "The cell is strained slightly along each independent direction, its atoms are relaxed, and the elastic constants are read from the stresses, in the ground state's own method and magnetic order. The moduli are Hill's means for a dense polycrystal at 0 K. They say how a perfect crystal gives at first, and nothing of when it yields or breaks. Our DFT code, VASP or ABINIT gives the forces and stresses, and our own scripts fit the constants to them. Outside our DFT code they also relax the atoms, and they correct VASP's stress for its cutoff."}, "notes": ["Our DFT code strained the relaxed crystal, in r²SCAN+U."], "caution": "Some of these results are doubtful; see the notes after them.", "values": {"bulk_modulus_in_GPa": null, "shear_modulus_in_GPa": null, "Young's_modulus_in_GPa": null}, "structure": {"origin_choice": 2, "cell": {"a": 11.811, "c": 11.895}, "sites": [["Mn", "8c", 0, 0, 0], ["Mn", "8d", 0, 0, 0.5], ["Mn", "8e", 0, 0.25, 0.3722], ["Mn", "16f", 0.126, 0.0019, 0.7512], ["Si", "4a", 0, 0.25, 0.125], ["Si", "4b", 0, 0.25, 0.625], ["Si", "16f", 0.1244, 0.4956, 0.7598], ["O", "16f", 0.035, 0.0495, 0.33], ["O", "16f", 0.0362, 0.4421, 0.8535], ["O", "16f", 0.0466, 0.153, 0.0385], ["O", "16f", 0.0532, 0.3426, 0.5354], ["O", "16f", 0.1485, 0.0409, 0.5444], ["O", "16f", 0.1677, 0.4676, 0.0624]], "relaxed_in": "r²SCAN+U (U = 1.7 eV on Mn)", "starting_structure": "a measured one from the Crystallography Open Database"}, "notes_on_the_results": {"notes": ["Stiffness: a strain of about 1% moves atoms by up to 0.21 Å, too far for the stresses to be taken as linear in it, so there are no reliable elastic constants. The crystal is very soft along that motion, or unstable. Atoms of the site O3 move furthest, one of them roughly along [110], under the strain ε₃ = −1%, ε₅ = +1.5%, ε₆ = +1.5% (x along a and y in the plane of a and b).", "A linear fit to the stresses all the same gives, in GPa, C₁₁ = 231, C₁₂ = 134, C₁₃ = 130, C₃₃ = 192, C₄₄ = 35.3, C₆₆ = 51.1, C₁₆ = 8.1 (atoms relaxed under strains of about 1%, x along a and y in the plane of a and b). Hill's mean of those gives a bulk modulus of 159 GPa and a shear modulus of 40.9 GPa. These numbers may be far off, and don't count as results."]}, "run_times": {"this_calculation": ["Our DFT code, r²SCAN+U relaxation in a fixed cell for the elastic constants, 5 runs (80 atoms, 3×3×3 k-mesh, spin-polarised): from 56 s (4 steps) to 19 min (15 steps) on 16 vCPUs, summing to 29 min."]}}